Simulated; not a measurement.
{"series": "Guests on sites of Rh at the intrinsic stacking fault on (1 1 1) in fcc Rh", "what_changes": "the guest", "about": "These values are gathered from the members' own records, and the series may have further members that aren't given here. A pair of members is compared in the methods that have both. The methods disagree on it if two put it in opposite orders, each by more than any stated margin, and it's otherwise too close to tell if one is within that margin. Signs are counted likewise. A percentage is null where the mean size is within the margin. Agreement between methods doesn't show that they're right.", "quantities": [{"quantity": "the segregation energy on the site nearest the fault's middle, in eV", "methods_and_checks": [{"for": ["a vacancy of Rh"], "about": "Each energy is against a site far from the fault, and is negative where the fault binds the guest. r²SCAN relaxed a member in the DFT code, with plane waves and PAW, and any other functional is a single point on that structure, scaled to its own volume but for HSE06 and TASK. These segregation energies haven't been checked against measurements."}, {"for": ["Li on a site of Rh", "Be on a site of Rh", "Mg on a site of Rh", "Al on a site of Rh", "Si on a site of Rh", "P on a site of Rh", "S on a site of Rh", "Ca on a site of Rh", "Sc on a site of Rh", "Ti on a site of Rh", "V on a site of Rh", "Cr on a site of Rh", "Mn on a site of Rh", "Co on a site of Rh", "Ni on a site of Rh", "Cu on a site of Rh", "Zn on a site of Rh", "Ga on a site of Rh", "Ge on a site of Rh", "As on a site of Rh", "Se on a site of Rh", "Y on a site of Rh", "Zr on a site of Rh", "Nb on a site of Rh", "Mo on a site of Rh", "Ru on a site of Rh", "Pd on a site of Rh", "Ag on a site of Rh", "Cd on a site of Rh", "In on a site of Rh", "Sn on a site of Rh", "Sb on a site of Rh", "Te on a site of Rh", "La on a site of Rh", "Hf on a site of Rh", "Ta on a site of Rh", "W on a site of Rh", "Re on a site of Rh", "Os on a site of Rh", "Ir on a site of Rh", "Pt on a site of Rh", "Au on a site of Rh", "Pb on a site of Rh", "Bi on a site of Rh"], "about": "Each energy is against a site far from the fault, and is negative where the fault binds the guest. r²SCAN relaxed a member in the DFT code, with plane waves and PAW, and any other functional is a single point on that structure, scaled to its own volume but for HSE06 and TASK. No segregation energy has been checked directly. The changes that they imply in an intrinsic fault's energy missed their check against four measured alloys of Cu and Ag, with 5 to 10% of solute: all fell, as measured, but the median error was 75% (8 mJ/m²), and the three of Cu fell too far."}], "members": [{"member": "a vacancy of Rh", "r2SCAN": -0.263, "PBEsol": -0.26, "RPBE": -0.231}, {"member": "Li on a site of Rh", "r2SCAN": -0.235, "PBEsol": -0.231, "RPBE": -0.203}, {"member": "Be on a site of Rh", "r2SCAN": -0.183, "PBEsol": -0.185, "RPBE": -0.161}, {"member": "Mg on a site of Rh", "r2SCAN": -0.202, "PBEsol": -0.193, "RPBE": -0.169}, {"member": "Al on a site of Rh", "r2SCAN": -0.157, "PBEsol": -0.154, "RPBE": -0.134}, {"member": "Si on a site of Rh", "r2SCAN": -0.123, "PBEsol": -0.125, "RPBE": -0.109}, {"member": "P on a site of Rh", "r2SCAN": -0.134, "PBEsol": -0.126, "RPBE": -0.13}, {"member": "S on a site of Rh", "note": "The guest lies 0.57 Å off its site at the reference, and not every direction was tried at each site. ", "r2SCAN": -0.16, "PBEsol": -0.161, "RPBE": -0.145}, {"member": "Ca on a site of Rh", "r2SCAN": -0.256, "PBEsol": -0.232, "RPBE": -0.21}, {"member": "Sc on a site of Rh", "r2SCAN": -0.219, "PBEsol": -0.212, "RPBE": -0.186}, {"member": "Ti on a site of Rh", "r2SCAN": -0.185, "PBEsol": -0.188, "RPBE": -0.162}, {"member": "V on a site of Rh", "r2SCAN": -0.161, "PBEsol": -0.165, "RPBE": -0.142}, {"member": "Cr on a site of Rh", "note": "In PBEsol the largest moments at the main sites are 1.11, 0.59 and 0.98 μB, unlike r²SCAN's, so its energies are of another magnetic state.", "r2SCAN": -0.07, "PBEsol": -0.121, "RPBE": -0.076}, {"member": "Mn on a site of Rh", "note": "In PBEsol the largest moments at the main sites are 2.8, 2.88 and 2.79 μB, unlike r²SCAN's, so its energies are of another magnetic state.", "r2SCAN": -0.129, "PBEsol": -0.089, "RPBE": -0.091}, {"member": "Co on a site of Rh", "note": "r²SCAN gave the host's atoms moments of up to 0.24 μB, though it isn't a magnet. It tends to overstate metals' magnetism.", "r2SCAN": -0.124, "PBEsol": -0.097, "RPBE": -0.098}, {"member": "Ni on a site of Rh", "note": "In PBEsol the largest moments at the main sites are 0, 0 and 0 μB, unlike r²SCAN's, so its energies are of another magnetic state. In RPBE the largest moments at the main sites are 0, 0 and 0 μB, unlike r²SCAN's, so its energies are of another magnetic state.", "r2SCAN": -0.072, "PBEsol": -0.08, "RPBE": -0.068}, {"member": "Cu on a site of Rh", "r2SCAN": -0.141, "PBEsol": -0.136, "RPBE": -0.121}, {"member": "Zn on a site of Rh", "r2SCAN": -0.161, "PBEsol": -0.156, "RPBE": -0.138}, {"member": "Ga on a site of Rh", "r2SCAN": -0.138, "PBEsol": -0.137, "RPBE": -0.119}, {"member": "Ge on a site of Rh", "r2SCAN": -0.114, "PBEsol": -0.116, "RPBE": -0.101}, {"member": "As on a site of Rh", "r2SCAN": -0.112, "PBEsol": -0.117, "RPBE": -0.107}, {"member": "Se on a site of Rh", "r2SCAN": -0.141, "PBEsol": -0.149, "RPBE": -0.135}, {"member": "Y on a site of Rh", "r2SCAN": -0.252, "PBEsol": -0.228, "RPBE": -0.207}, {"member": "Zr on a site of Rh", "r2SCAN": -0.219, "PBEsol": -0.21, "RPBE": -0.184}, {"member": "Nb on a site of Rh", "r2SCAN": -0.191, "PBEsol": -0.19, "RPBE": -0.165}, {"member": "Mo on a site of Rh", "r2SCAN": -0.17, "PBEsol": -0.165, "RPBE": -0.145}, {"member": "Ru on a site of Rh", "r2SCAN": -0.052, "PBEsol": -0.048, "RPBE": -0.043}, {"member": "Pd on a site of Rh", "r2SCAN": -0.037, "PBEsol": -0.025, "RPBE": -0.028}, {"member": "Ag on a site of Rh", "r2SCAN": -0.118, "PBEsol": -0.097, "RPBE": -0.095}, {"member": "Cd on a site of Rh", "r2SCAN": -0.148, "PBEsol": -0.13, "RPBE": -0.121}, {"member": "In on a site of Rh", "r2SCAN": -0.137, "PBEsol": -0.125, "RPBE": -0.112}, {"member": "Sn on a site of Rh", "r2SCAN": -0.117, "PBEsol": -0.109, "RPBE": -0.096}, {"member": "Sb on a site of Rh", "r2SCAN": -0.099, "PBEsol": -0.094, "RPBE": -0.083}, {"member": "Te on a site of Rh", "r2SCAN": -0.096, "PBEsol": -0.093, "RPBE": -0.087}, {"member": "La on a site of Rh", "r2SCAN": -0.265, "PBEsol": -0.223, "RPBE": -0.214}, {"member": "Hf on a site of Rh", "r2SCAN": -0.202, "PBEsol": -0.195, "RPBE": -0.17}, {"member": "Ta on a site of Rh", "r2SCAN": -0.177, "PBEsol": -0.176, "RPBE": -0.152}, {"member": "W on a site of Rh", "r2SCAN": -0.161, "PBEsol": -0.157, "RPBE": -0.138}, {"member": "Re on a site of Rh", "r2SCAN": -0.133, "PBEsol": -0.123, "RPBE": -0.111}, {"member": "Os on a site of Rh", "r2SCAN": -0.067, "PBEsol": -0.059, "RPBE": -0.054}, {"member": "Ir on a site of Rh", "r2SCAN": 0.017, "PBEsol": 0.017, "RPBE": 0.016}, {"member": "Pt on a site of Rh", "r2SCAN": 0.03, "PBEsol": 0.035, "RPBE": 0.029}, {"member": "Au on a site of Rh", "r2SCAN": -0.041, "PBEsol": -0.023, "RPBE": -0.03}, {"member": "Pb on a site of Rh", "r2SCAN": -0.108, "PBEsol": -0.094, "RPBE": -0.086}, {"member": "Bi on a site of Rh", "r2SCAN": -0.107, "PBEsol": -0.095, "RPBE": -0.09}], "agreement": {"margin": 0.01, "all methods": {"on_each_member's_sign": {"agree": 45, "disagree": 0}, "on_each_pair's_order": {"agree": 838, "disagree": 13, "too_close_to_tell": 139}}, "PBEsol against r2SCAN": {"on_each_member's_sign": {"agree": 45, "disagree": 0}, "on_each_pair's_order": {"agree": 848, "disagree": 12, "too_close_to_tell": 130}, "mean_difference": 0.00651, "mean_absolute_difference_as_percent_of_the_mean_size": 7.2, "mean_absolute_difference_in_changes_between_members_as_percent_of_their_mean_size": 18.0}, "RPBE against r2SCAN": {"on_each_member's_sign": {"agree": 45, "disagree": 0}, "on_each_pair's_order": {"agree": 862, "disagree": 1, "too_close_to_tell": 127}, "mean_difference": 0.0206, "mean_absolute_difference_as_percent_of_the_mean_size": 14.7, "mean_absolute_difference_in_changes_between_members_as_percent_of_their_mean_size": 18.6}}}, {"quantity": "the segregation energy on the next site, 3.3 Å from the fault's middle, in eV", "methods_and_checks": [{"for": ["a vacancy of Rh"], "about": "Each energy is against a site far from the fault, and is negative where the fault binds the guest. r²SCAN relaxed a member in the DFT code, with plane waves and PAW, and any other functional is a single point on that structure, scaled to its own volume but for HSE06 and TASK. These segregation energies haven't been checked against measurements."}, {"for": ["Li on a site of Rh", "Be on a site of Rh", "Mg on a site of Rh", "Al on a site of Rh", "Si on a site of Rh", "P on a site of Rh", "S on a site of Rh", "Ca on a site of Rh", "Sc on a site of Rh", "Ti on a site of Rh", "V on a site of Rh", "Cr on a site of Rh", "Mn on a site of Rh", "Co on a site of Rh", "Ni on a site of Rh", "Cu on a site of Rh", "Zn on a site of Rh", "Ga on a site of Rh", "Ge on a site of Rh", "As on a site of Rh", "Se on a site of Rh", "Y on a site of Rh", "Zr on a site of Rh", "Nb on a site of Rh", "Mo on a site of Rh", "Ru on a site of Rh", "Pd on a site of Rh", "Ag on a site of Rh", "Cd on a site of Rh", "In on a site of Rh", "Sn on a site of Rh", "Sb on a site of Rh", "Te on a site of Rh", "La on a site of Rh", "Hf on a site of Rh", "Ta on a site of Rh", "W on a site of Rh", "Re on a site of Rh", "Os on a site of Rh", "Ir on a site of Rh", "Pt on a site of Rh", "Au on a site of Rh", "Pb on a site of Rh", "Bi on a site of Rh"], "about": "Each energy is against a site far from the fault, and is negative where the fault binds the guest. r²SCAN relaxed a member in the DFT code, with plane waves and PAW, and any other functional is a single point on that structure, scaled to its own volume but for HSE06 and TASK. No segregation energy has been checked directly. The changes that they imply in an intrinsic fault's energy missed their check against four measured alloys of Cu and Ag, with 5 to 10% of solute: all fell, as measured, but the median error was 75% (8 mJ/m²), and the three of Cu fell too far."}], "members": [{"member": "a vacancy of Rh", "r2SCAN": -0.124, "PBEsol": -0.105, "RPBE": -0.097}, {"member": "Li on a site of Rh", "r2SCAN": -0.106, "PBEsol": -0.084, "RPBE": -0.079}, {"member": "Be on a site of Rh", "r2SCAN": -0.106, "PBEsol": -0.087, "RPBE": -0.084}, {"member": "Mg on a site of Rh", "r2SCAN": -0.093, "PBEsol": -0.071, "RPBE": -0.067}, {"member": "Al on a site of Rh", "r2SCAN": -0.092, "PBEsol": -0.073, "RPBE": -0.07}, {"member": "Si on a site of Rh", "r2SCAN": -0.083, "PBEsol": -0.068, "RPBE": -0.064}, {"member": "P on a site of Rh", "r2SCAN": -0.075, "PBEsol": -0.055, "RPBE": -0.066}, {"member": "S on a site of Rh", "note": "The guest lies 0.57 Å off its site at the reference, and not every direction was tried at each site. ", "r2SCAN": -0.054, "PBEsol": -0.053, "RPBE": -0.047}, {"member": "Ca on a site of Rh", "r2SCAN": -0.113, "PBEsol": -0.092, "RPBE": -0.084}, {"member": "Sc on a site of Rh", "r2SCAN": -0.138, "PBEsol": -0.117, "RPBE": -0.108}, {"member": "Ti on a site of Rh", "r2SCAN": -0.146, "PBEsol": -0.127, "RPBE": -0.117}, {"member": "V on a site of Rh", "r2SCAN": -0.135, "PBEsol": -0.118, "RPBE": -0.111}, {"member": "Cr on a site of Rh", "note": "In PBEsol the largest moments at the main sites are 1.11, 0.59 and 0.98 μB, unlike r²SCAN's, so its energies are of another magnetic state.", "r2SCAN": -0.085, "PBEsol": -0.09, "RPBE": -0.074}, {"member": "Mn on a site of Rh", "note": "In PBEsol the largest moments at the main sites are 2.8, 2.88 and 2.79 μB, unlike r²SCAN's, so its energies are of another magnetic state.", "r2SCAN": -0.074, "PBEsol": -0.062, "RPBE": -0.058}, {"member": "Co on a site of Rh", "note": "r²SCAN gave the host's atoms moments of up to 0.24 μB, though it isn't a magnet. It tends to overstate metals' magnetism.", "r2SCAN": -0.066, "PBEsol": -0.042, "RPBE": -0.047}, {"member": "Ni on a site of Rh", "note": "In PBEsol the largest moments at the main sites are 0, 0 and 0 μB, unlike r²SCAN's, so its energies are of another magnetic state. In RPBE the largest moments at the main sites are 0, 0 and 0 μB, unlike r²SCAN's, so its energies are of another magnetic state.", "r2SCAN": -0.043, "PBEsol": -0.019, "RPBE": -0.019}, {"member": "Cu on a site of Rh", "r2SCAN": -0.044, "PBEsol": -0.031, "RPBE": -0.03}, {"member": "Zn on a site of Rh", "r2SCAN": -0.066, "PBEsol": -0.049, "RPBE": -0.047}, {"member": "Ga on a site of Rh", "r2SCAN": -0.066, "PBEsol": -0.05, "RPBE": -0.048}, {"member": "Ge on a site of Rh", "r2SCAN": -0.055, "PBEsol": -0.044, "RPBE": -0.041}, {"member": "As on a site of Rh", "r2SCAN": -0.037, "PBEsol": -0.034, "RPBE": -0.03}, {"member": "Se on a site of Rh", "r2SCAN": -0.029, "PBEsol": -0.036, "RPBE": -0.029}, {"member": "Y on a site of Rh", "r2SCAN": -0.139, "PBEsol": -0.117, "RPBE": -0.109}, {"member": "Zr on a site of Rh", "r2SCAN": -0.153, "PBEsol": -0.133, "RPBE": -0.123}, {"member": "Nb on a site of Rh", "r2SCAN": -0.149, "PBEsol": -0.132, "RPBE": -0.121}, {"member": "Mo on a site of Rh", "r2SCAN": -0.128, "PBEsol": -0.113, "RPBE": -0.105}, {"member": "Ru on a site of Rh", "r2SCAN": -0.039, "PBEsol": -0.035, "RPBE": -0.033}, {"member": "Pd on a site of Rh", "r2SCAN": 0.014, "PBEsol": 0.015, "RPBE": 0.013}, {"member": "Ag on a site of Rh", "r2SCAN": -0.002, "PBEsol": 0.007, "RPBE": 0.004}, {"member": "Cd on a site of Rh", "r2SCAN": -0.029, "PBEsol": -0.013, "RPBE": -0.015}, {"member": "In on a site of Rh", "r2SCAN": -0.042, "PBEsol": -0.026, "RPBE": -0.026}, {"member": "Sn on a site of Rh", "r2SCAN": -0.043, "PBEsol": -0.03, "RPBE": -0.028}, {"member": "Sb on a site of Rh", "r2SCAN": -0.036, "PBEsol": -0.029, "RPBE": -0.025}, {"member": "Te on a site of Rh", "r2SCAN": -0.025, "PBEsol": -0.023, "RPBE": -0.019}, {"member": "La on a site of Rh", "r2SCAN": -0.137, "PBEsol": -0.118, "RPBE": -0.114}, {"member": "Hf on a site of Rh", "r2SCAN": -0.145, "PBEsol": -0.126, "RPBE": -0.116}, {"member": "Ta on a site of Rh", "r2SCAN": -0.145, "PBEsol": -0.128, "RPBE": -0.118}, {"member": "W on a site of Rh", "r2SCAN": -0.13, "PBEsol": -0.115, "RPBE": -0.107}, {"member": "Re on a site of Rh", "r2SCAN": -0.099, "PBEsol": -0.087, "RPBE": -0.082}, {"member": "Os on a site of Rh", "r2SCAN": -0.05, "PBEsol": -0.045, "RPBE": -0.043}, {"member": "Ir on a site of Rh", "r2SCAN": 0.0, "PBEsol": -0.001, "RPBE": -0.001}, {"member": "Pt on a site of Rh", "r2SCAN": 0.032, "PBEsol": 0.028, "RPBE": 0.026}, {"member": "Au on a site of Rh", "r2SCAN": 0.033, "PBEsol": 0.034, "RPBE": 0.029}, {"member": "Pb on a site of Rh", "r2SCAN": -0.014, "PBEsol": -0.005, "RPBE": -0.006}, {"member": "Bi on a site of Rh", "r2SCAN": -0.015, "PBEsol": -0.009, "RPBE": -0.008}], "agreement": {"margin": 0.01, "all methods": {"on_each_member's_sign": {"agree": 41, "disagree": 0, "too_close_to_tell": 4}, "on_each_pair's_order": {"agree": 831, "disagree": 2, "too_close_to_tell": 157}}, "PBEsol against r2SCAN": {"on_each_member's_sign": {"agree": 41, "disagree": 0, "too_close_to_tell": 4}, "on_each_pair's_order": {"agree": 840, "disagree": 2, "too_close_to_tell": 148}, "mean_difference": 0.0125, "mean_absolute_difference_as_percent_of_the_mean_size": 17.4, "mean_absolute_difference_in_changes_between_members_as_percent_of_their_mean_size": 15.7}, "RPBE against r2SCAN": {"on_each_member's_sign": {"agree": 41, "disagree": 0, "too_close_to_tell": 4}, "on_each_pair's_order": {"agree": 842, "disagree": 0, "too_close_to_tell": 148}, "mean_difference": 0.0162, "mean_absolute_difference_as_percent_of_the_mean_size": 21.9, "mean_absolute_difference_in_changes_between_members_as_percent_of_their_mean_size": 19.4}}}]}